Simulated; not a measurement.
{"formula": "Ti2VS4", "space_group": "C2/m", "property": "magnetic ground state among collinear orders", "method": {"name": "r²SCAN", "program": "dft", "known_error": "On metals of V to Ni other than oxides and halides in our tests, it told rightly whether a magnet has a net moment or is an antiferromagnet in 82 of 96, made strong magnets' net moments 14% too large on average, and gave moments to 13 of 22 that have no magnetic order. Its competing phases and elements may have used any of our builds. Put on one zero, their energies agreed within 0.13 meV per atom in nine of ten, but about one magnetic run in fifty ended in another state."}, "notes": ["The moments are spins alone, and a site's is that within a sphere whose radius is about 0.4 of its atom's shortest bond.", "Plain r²SCAN's moments in the antiferromagnetic metals that we tested were about right where the measured ones are large, but 1 to 2 μB too high where those are about 2 μB or less. Plain r²SCAN also gives moments, small or large, to many metals that have no magnetic order.", "Without a U, r²SCAN can turn an insulating sulfide or selenide with moments into a metal, as r²SCAN did GaV₄S₈ in our tests, though most such metals had no gap in HSE06 either."], "caution": "Some of these results are doubtful; see the notes after them.", "structure": {"cell": {"a": 13.042, "b": 3.395, "c": 6.038, "beta": 116.67}, "sites": [["Ti", "4i", 0.2561, 0, 0.2833], ["V", "2a", 0, 0, 0], ["S", "4i", 0.1181, 0, 0.4473], ["S", "4i", 0.3679, 0, 0.0289]], "relaxed_in": "r²SCAN", "starting_structure": "a calculated one from the Materials Project"}, "values": {"magnetic_order": "antiferromagnetic", "kind_of_order_is_decided_in_this_method": true, "net_moment_μB_per_formula_unit": 0.0, "site_moments_μB": {"Ti": [0.35, -0.35, 0.26, -0.26], "V": [1.99, -1.99]}, "list_of_orders": [{"order": "spins opposed in all of the V–V pairs at 3.43 Å, none at 6.04 Å and half at 6.72 Å", "energy_meV_per_magnetic_atom": -70}, {"order": "the ground state's order (spins opposed in all of the V–V pairs at 3.43 Å, half at 6.04 Å and half at 6.72 Å)", "energy_meV_per_magnetic_atom": -70}, {"order": "spins opposed in all of the V–V pairs at 3.43 Å, all at 6.04 Å and half at 6.72 Å", "energy_meV_per_magnetic_atom": -67}, {"order": "spins opposed in half of the V–V pairs at 3.43 Å, none at 6.04 Å and 1/4 at 6.72 Å", "energy_meV_per_magnetic_atom": -40}, {"order": "parallel spins on V with Ti opposed", "energy_meV_per_magnetic_atom": 0}]}, "ground_state": {"method": "r²SCAN", "program": "dft", "energy_above_hull_meV_per_atom": 0}, "notes_on_the_results": {"notes": ["By their coarse meshes of k-points, the list's energies can be several meV off.", "Spins are opposed in all of the V–V pairs at 3.39 Å.", "This is the lowest state found from 11 collinear starts. The list's distances and energies, per V, are from rougher runs with fewer k-points, on the structure relaxed from parallel spins. With the two compared states relaxed and with the full k-points, this state lies 82 meV per V below the state whose large V spins are parallel. The order that is lowest in the list ends 1.8 meV per V above this one. The list leaves out further states, from −28 up.", "In its magnetic order, a distortion shifts atoms by up to 0.05 Å, which is averaged out in the structure that is given."]}}